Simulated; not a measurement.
{"formula": "Sn8Bi", "space_group": "I4/mmm", "property": "electric field gradients and quadrupole couplings", "method": {"name": "r²SCAN", "program": "dft", "known_error": "In our tests on 74 crystals, 83 quadrupole couplings of various elements lay typically 10% from the measured ones, and within 25% four times in five, though small ones can be far off."}, "notes": ["The gradients are for atoms at rest. Vzz is the tensor's principal value of largest size. A coupling is the size of eQVzz/h, for the isotope's tabulated quadrupole moment Q (Stone, IAEA, INDC(NDS)-0833, 2021, and for Bi arXiv:2503.19488). A site's number counts its element's sites in the structure's order. The gradients are calculated with harder PAW data than usual, which can change the gradients at elements other than Bi by about a tenth.", "Spin–orbit coupling is left out, which can move the gradients at and beside Sn and Bi. In our tests it moved some heavy elements' by next to nothing, and Bi's in Bi₂Se₃ by over half.", "The remaining notes are on the crystal's structure and ground state.", "r²SCAN puts grey tin, the reference for Sn, about 0.1 eV per atom too far below white tin, the metal (against the real difference in Mehl et al., arXiv:2010.07168). So a metal's formation energy can be about 0.1 eV too high for each Sn atom, as our fit to measured intermetallics also finds, with a wide scatter. That changes its energy above the hull only where elemental Sn is a competing phase."], "caution": "Some of these results are doubtful; see the notes after them.", "structure": {"cell": {"a": 12.221, "c": 3.343}, "sites": [["Sn", "8h", 0.3306, 0.3306, 0], ["Sn", "8i", 0.3336, 0, 0], ["Bi", "2a", 0, 0, 0]], "relaxed_in": "r²SCAN", "starting_structure": "a calculated one from the Alexandria database"}, "values": {"sites": {"Sn1": {"Vzz_1e21_V_per_m2": 1.5, "asymmetry": 0.11}, "Sn2": {"Vzz_1e21_V_per_m2": 1.79, "asymmetry": 0.66}, "Bi": {"Vzz_1e21_V_per_m2": 15.9, "asymmetry": 0.0, "Vzz_axis": "along c (towards a neighbouring Bi)", "isotope": "209Bi", "quadrupole_coupling_size_MHz": 162, "highest_NQR_line_MHz": 27.0}}}, "ground_state": {"method": "r²SCAN", "program": "dft", "energy_above_hull_meV_per_atom": 233, "magnetic_order": "none"}, "notes_on_the_results": {"notes": ["At Bi, a coarser mesh of k-points changes the gradient by 16%.", "By Löwdin's projections, Bi's p orbital along the axis of Vzz holds 0.95 electrons, and the two across it 1.02 each on average. These counts move charge from anions to cations, so they compare only between sites with like neighbours, and to about 0.03 electron. In our tests an imbalance of under 0.2 electron followed the gradient poorly.", "At Sn1 and Sn2, a coarser mesh of k-points may change the gradient by up to a quarter, or by 0.04 × 10²¹ V/m² where it is small."]}, "run_times": {"this_property": ["r²SCAN single point with electric field gradients (9 atoms, 1,715 k-points, 800 eV cutoff): 49 s on 16 vCPUs (AMD EPYC).", "r²SCAN single point with electric field gradients (9 atoms, 768 k-points, 800 eV cutoff): 88 s on 4 vCPUs (AMD EPYC).", "r²SCAN single point (9 atoms, 375 k-points): 22 s on 4 vCPUs (AMD EPYC).", "Together these used 20 vCPU-minutes."]}}